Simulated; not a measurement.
{"formula": "ScRhIrSn", "space_group": "I-4m2", "property": "Mössbauer parameters", "of": {"nucleus": "193Ir"}, "method": {"name": "r²SCAN", "program": "dft", "known_error": "These runs use's own PAW data, which differ from the ground state's."}, "notes": ["Spin–orbit coupling is left out, which can move the gradients at and beside Ir and Sn. In our tests it moved some heavy elements' by next to nothing, and Bi's in Bi₂Se₃ by over half."], "values": {"sites": {"Ir": {"isomer_shift_mm_per_s": -0.29, "quadrupole_splitting_mm_per_s": 1.24, "Vzz_1e21_V_per_m2": 8.03, "asymmetry": 0, "Vzz_axis": "along c"}}}, "structure": {"cell": {"a": 4.312, "c": 7.086}, "sites": [["Sc", "2a", 0, 0, 0], ["Rh", "2c", 0, 0.5, 0.25], ["Ir", "2d", 0, 0.5, 0.75], ["Sn", "2b", 0, 0, 0.5]], "relaxed_in": "r²SCAN", "starting_structure": "a calculated one from the Alexandria database"}, "ground_state": {"method": "r²SCAN", "program": "dft", "energy_above_hull_meV_per_atom": 0, "magnetic_order": "none"}, "notes_on_the_results": {"notes": ["The parameters are for atoms at rest. Velocities are for the γ ray of 73 keV. The splitting has the sign of eQVzz, for the ground level's tabulated quadrupole moment Q of +751 mb (Stone, IAEA, INDC(NDS)-0833, 2021).", "By Löwdin's projections in the DFT code, Ir's d orbitals hold 8.20 electrons, and dxy + dx²−y² − (dxz + dyz)/2 − dz² is −0.06, with z along the axis of Vzz. These counts move charge from anions to cations, so they compare only between sites with like neighbours, and to about 0.03 electron. A positive imbalance makes Vzz more positive, but uneven p orbitals, which aren't counted, often outweigh it.", "The isomer shift is against Ir metal, from the density at the nucleus by a straight line that is fitted to the measured shifts of 7 sites. So few sites make the known error itself unsure, and five of them are complex ions, which we calculated in salts of our own choice."]}, "run_times": {"this_property": ["r²SCAN single point with electric field gradients (4 atoms, 16,000 k-points): 47 s on 4 vCPUs (AMD EPYC).", "r²SCAN single point with electric field gradients on a coarser k-mesh as a check (4 atoms, 19×19×19 k-mesh): 86 s on 4 vCPUs (Intel Xeon).", "r²SCAN single point (4 atoms, 3,456 k-points): 29 s on 4 vCPUs (AMD EPYC).", "Together these used 11 vCPU-minutes."]}}